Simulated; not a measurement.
{"formula": "Tl3HSe2O8", "space_group": "C2/m", "property": "relaxed structure and formation energy", "method": {"name": "r²SCAN", "program": "our DFT code", "known_error": "On oxides and halides in our tests, it missed measured formation enthalpies by 0.07 eV per atom and volumes by 1% on average. Its competing phases and elements may have used any of our builds. Put on one zero, their energies agreed within 0.13 meV per atom in nine of ten, but about one magnetic run in fifty ended in another state."}, "notes": ["A learned potential took the relaxation's first steps, and DFT finished it. No distortion of lower symmetry was looked for, except any that an order of spins or orbitals brings, so the crystal may be unstable against one.", "The values with spin–orbit coupling rest on a further run, with no atom moved. All the others leave it out. In our tests on six compounds, our DFT code and VASP differed by 0.01 eV per atom on average in the coupling's effect on the formation energy.", "The hull is built from a list of measured and predicted phases of these elements, in the same method. Most of those were relaxed by a learned potential and then loosely by DFT, which in a few left the potential's cell as it was.", "Without spin–orbit coupling, which lowers free atoms of Tl, Pb, Bi and Po, the cohesive energy is too high.", "A label such as Tl1 counts that element's sites, in the structure's order.", "The formation energy is relative to hcp Tl, H₂ molecules, trigonal Se and O₂ molecules.", "The gap in r²SCAN is typically 20 to 30% too narrow, by our tests.", "With spin–orbit coupling a gap in r²SCAN is usually too narrow, so it needn't be nearer the real one than the gap without."], "values": {"formation_energy_eV_per_atom": -0.881, "energy_above_hull_meV_per_atom": 9, "cohesive_energy_eV_per_atom": 3.48, "band_gap_eV": 4.13, "gap_is_direct": false, "least_direct_gap_eV": 4.19, "density_g_per_cm3": 6.35, "volume_Å3_per_atom": 16.82, "magnetic_order": "none", "formation_energy_with_spin_orbit_eV_per_atom": -0.837, "band_gap_with_spin_orbit_eV": 3.97, "least_direct_gap_with_spin_orbit_eV": 4.01, "dimensions_of_bonding": 3, "is_polar": false, "nearest_neighbours_Å": {"H–O": 1.21, "Se–O": 1.63, "Tl–O": 2.85}, "neighbours": {"Tl1 and Tl2": "10 O at 2.85 to 3.24 Å", "H": "2 O at 1.21 Å (180° apart)", "Se": "4 O (1 at 1.63, 2 at 1.64 and 1 at 1.70 Å) [SeO₄ tetrahedron, angles 106 to 112°]", "O1 and O3": "1 Se at 1.63 to 1.64 Å and 4 Tl at 2.85 to 3.20 Å", "O2": "1 H at 1.21 Å, 1 Se at 1.70 Å and 3 Tl (1 at 3.20 and 2 at 3.24 Å)"}, "shortest_distances_of_other_pairs_Å": {"Tl–Tl": 3.72}, "lowest_mixture_of_other_formulas": [{"formula": "Tl2SeO4", "space_group": "P2_12_12_1", "share_of_atoms": 0.583, "formation_energy_eV_per_atom": -0.91, "structure_is_from": "the Materials Project"}, {"formula": "Tl2(SeO3)3", "space_group": "P2_1/c", "share_of_atoms": 0.167, "formation_energy_eV_per_atom": -0.812, "structure_is_from": "the Materials Project"}, {"formula": "TlSeO4", "space_group": "R-3", "share_of_atoms": 0.143, "formation_energy_eV_per_atom": -0.776, "structure_is_by_analogy": true}, {"formula": "H2O", "space_group": "Cmc2_1", "share_of_atoms": 0.107, "formation_energy_eV_per_atom": -1.045, "structure_is_from": "the Materials Project"}], "energy_above_that_mixture_meV_per_atom": 9}, "structure": {"cell": {"a": 10.37, "b": 6.005, "c": 8.202, "beta": 112.78}, "sites": [["Tl", "2a", 0, 0, 0], ["Tl", "4i", 0.1947, 0, 0.6011], ["H", "2b", 0, 0.5, 0], ["Se", "4i", 0.4244, 0, 0.2357], ["O", "4i", 0.2768, 0, 0.2635], ["O", "4i", 0.3877, 0, 0.0144], ["O", "8j", 0.0164, 0.2733, 0.3136]], "relaxed_in": "r²SCAN", "before_relaxation": {"source": "a calculated one, made by putting other elements into a structure from the Materials Project or the Crystallography Open Database and relaxing it with the learned potential PET-OMat", "space_group": "C2/m", "cell": {"a": 10.605, "b": 6.194, "c": 8.377, "beta": 112.54}, "sites": [["Tl", "2a", 0, 0, 0], ["Tl", "4i", 0.193, 0, 0.61], ["H", "2b", 0, 0.5, 0], ["Se", "4i", 0.4223, 0, 0.2318], ["O", "4i", 0.2739, 0, 0.256], ["O", "4i", 0.3886, 0, 0.0121], ["O", "8j", 0.0125, 0.2755, 0.3104]]}}, "notes_on_the_results": {"notes": ["Through its 10 O, Tl1 shares faces with 6 Tl, edges with 4 Tl and 4 Se, and corners with 2 Se. Through its 10 O, Tl2 shares faces with 6 Tl, edges with 1 Tl and 3 Se, and corners with 6 Tl and 4 Se. Through its 4 O, Se shares edges with 5 Tl, and corners with 5 Tl.", "Another structure of this formula, one built by analogy with a form of Rb₃HSe₂O₈, in space group Cm, lies 4 meV per atom below the crystal, which counts as a tie, and has nearly the same volume.", "No moments survive from a start with parallel spins.", "The band gap is indirect, from the zone-boundary point k = (0.5, 0.5, −0.5) to a point near k = (0.21, 0, −0.45). The least direct gap lies at a point near k = (1, 0.24, 0). Here k is in the reciprocal axes of the conventional cell."]}, "run_times": {"relaxation_and_ground_state": ["The learned potential PET-MAD, first guess at the structure, which DFT may not use (14 atoms): 13 s on 4 vCPUs (Intel Xeon).", "Our DFT code, r²SCAN single point, 2 runs (14 atoms): 7 s (24 k-points) and 23 s (48 k-points, spin-polarised) on 4 vCPUs (Intel Xeon).", "Our DFT code, r²SCAN relaxation, 2 runs (14 atoms): 10 s (192 k-points, 2 steps) and 16 s (48 k-points, 9 steps) on 16 vCPUs (Intel Xeon).", "Our DFT code, r²SCAN single point with band energies, 2 runs (14 atoms, 48 k-points): 12 s (bands at 91 k-points) and 12 s (bands at 76 k-points) on 16 vCPUs (Intel Xeon).", "Our DFT code, r²SCAN single point with band energies (14 atoms, 48 k-points, bands at 27 k-points): 16 s on 4 vCPUs (Intel Xeon).", "Our DFT code, r²SCAN+SOC single point with band energies, 2 runs (14 atoms, 24 k-points): 14 s (with a search for the band edges over many further k-points) and 19 s (bands at 14 k-points) on 16 vCPUs (Intel Xeon).", "Together these used 26 vCPU-minutes."]}}